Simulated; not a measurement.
{"material": "amorphous SiO₂/largely crystalline HfO₂ with an oxide layer of 75% Pr and 25% Ba", "family": "dipole layers between amorphous silica and largely crystalline hafnia", "design": {"dopant": "Ba", "codopant": "Pr", "share": 75}, "added_cations_1e14_per_cm2": {"Ba": 1.81, "Pr": 5.44}, "method": "Learned potentials made this structure. NEP89 quenched the two films, and PET-MAD relaxed them, and then, with every mass set to 25 u, melted the middle of the stack at 5000 K, held it at 3200 K for 4.5 ps, cooled it to 1400 K in 9 ps and then to 100 K, and relaxed it. r²SCAN in our DFT code at 500 eV (PAW, Γ point, dipole correction) then relaxed it for up to 12 steps, towards 0.12 eV/Å. Atoms tagged 0 stayed where the potentials put them, and those tagged 2 moved as one body. The undoped stacks' and crystalline oxides' values were calculated beforehand in our DFT code, with the same PAW files. A threshold shift is the vacuum step of a blank, which is the same stack with a layer of HfO₂, less this stack's. The learned potential is poor for open 4f shells, so it melted La in place of Pr, and only the DFT relaxation tells the two apart. There Pr is trivalent, with its 4f electrons held in the core, so their levels are left out of the gap.", "check_against_measurements": "This method missed its check: for six elements, differences between mean shifts were 0.32 V off, where 0.25 was allowed and predicting no change gives 0.44. That supports a large change's direction, and not its size. The other quantities are unchecked. No measured shift was compared for Ba. No measured shift was compared for Pr.", "limits": "There is no silicon channel, gate metal or fixed charge, and the layer was put at the interface by hand. The potentials have no explicit long-range electrostatics. PET-MAD's energies favour large dipoles more than r²SCAN's do, so it probably exaggerates differences between layers. The slab's free faces can set its gap. The melt's height is fixed by an assumed volume for each oxide, which the added thickness mostly repeats.", "note": "This is one small glass. Its step scatters from glass to glass by 0.6 to 1.2 V, depending on the layer, so only the mean of many is a prediction. A state's shares are as our DFT code divides it among the atoms, and another division would give other shares.", "caution": "Some of these results are doubtful; see the notes after them.", "zero_of_the_shifts": "The blank only adds HfO₂ to HfO₂, which should shift nothing, yet its vacuum step lies 0.26 ± 0.05 V from that of the stack with no layer, for an unknown cause. So the zero of these shifts is unsure by about that much, and those from the blank were mostly more negative than the measured ones.", "threshold_shift_of_all_cells_V": {"mean": -0.905, "standard_error": 0.081, "cells": 128, "mean_from_the_stack_with_no_layer": -0.641}, "r2SCAN": {"vacuum_step_hafnia_less_silica_eV": -1.82, "slab_gap_eV": 3.637, "highest_filled_state_shares": {"O": 0.94, "Si": 0.0, "Hf": 0.02, "Pr": 0.03, "Ba": 0.0}, "lowest_empty_state_shares": {"O": 0.4, "Si": 0.0, "Hf": 0.6, "Pr": 0.0, "Ba": 0.0}, "threshold_shift_V": 0.13, "largest_force_left_eV_per_angstrom": 0.391, "dopants": {"Ba": {"effective_coordination_number": 5.01, "oxygen_bond_angstrom": 2.688, "share_of_its_oxygens_on_Si": 0.55, "share_of_its_oxygens_on_Hf": 0.64}, "Pr": {"effective_coordination_number": 4.94, "oxygen_bond_angstrom": 2.423, "share_of_its_oxygens_on_Si": 0.55, "share_of_its_oxygens_on_Hf": 0.3}}, "Si_O_Si_bridges": 41, "oxygens_on_one_Si": 14, "O_O_bonds": 0}, "structure_from_the_learned_potentials": {"cell_angstrom": [10.5, 10.5, 30.0], "elements": "O O O O O O O O O Si O O Si Si O Si Si Si O O O O O O O Si O O O O O Si O O O O O O O O O O Si Si Si O Si O O O Si O O O Si Si O O Si Si Si O Si O Si Si O O Si O Si Si O Hf O O O O O O O Hf Hf O O O Hf Hf O Hf O O O Hf Hf O Hf O O O Hf O O O O O O Hf O O O O Hf O O Hf O Hf Hf O O O O Hf O Hf O O O O O Hf O Hf Hf O Hf Hf O Hf O Hf O O O Pr O Pr O Pr Pr Pr O O O Pr O O O O Ba O Ba", "tags": "1001000100101011101011011101100011011110001100100000001011101111101100002221211212211121211222111111121212112122211111221221121112222212212221221111111111111111111", "positions_angstrom": [[4.281, 2.989, 8.904], [7.977, 2.748, 7.102], [0.426, 9.484, 7.685], [7.5, 1.36, 15.113], [2.584, 2.646, 5.975], [4.185, 0.449, 6.436], [9.515, 9.741, 5.498], [1.836, 5.666, 10.185], [2.039, 4.202, 8.001], [7.746, 1.691, 8.298], [0.04, 9.738, 12.633], [6.371, 1.012, 7.841], [3.126, 1.891, 9.353], [0.568, 9.525, 6.058], [5.2, 3.29, 13.712], [5.066, 4.328, 9.486], [1.798, 6.694, 14.363], [9.56, 9.828, 8.472], [6.239, 9.703, 10.65], [1.297, 8.131, 5.561], [8.283, 6.24, 10.384], [3.97, 0.688, 10.026], [8.597, 4.931, 5.861], [8.418, 0.576, 11.862], [7.588, 2.173, 9.829], [9.289, 5.84, 14.43], [0.085, 3.268, 6.473], [2.367, 8.127, 14.823], [7.264, 7.461, 18.988], [8.351, 9.051, 7.717], [9.152, 0.88, 8.302], [5.559, 10.349, 7.094], [6.118, 5.595, 12.861], [0.12, 6.898, 11.427], [2.138, 6.81, 7.737], [1.997, 2.501, 10.384], [9.729, 9.504, 10.038], [7.366, 3.12, 12.198], [9.542, 4.385, 15.083], [9.245, 4.48, 8.445], [2.243, 1.184, 8.127], [7.773, 6.522, 7.812], [9.056, 6.792, 11.687], [1.334, 5.856, 11.668], [9.147, 3.828, 6.936], [1.614, 5.299, 5.678], [5.968, 4.026, 12.492], [8.038, 7.598, 5.475], [1.598, 0.23, 5.725], [6.657, 4.666, 9.072], [1.607, 3.85, 6.483], [4.051, 5.562, 8.995], [10.165, 6.702, 6.841], [6.602, 9.758, 5.954], [8.287, 2.141, 11.292], [1.216, 6.734, 6.402], [1.016, 4.338, 12.187], [5.92, 8.819, 13.87], [4.814, 9.763, 9.917], [2.69, 1.112, 6.558], [3.421, 4.018, 17.556], [2.289, 6.588, 12.745], [9.342, 9.734, 11.591], [3.881, 8.774, 10.847], [0.904, 2.78, 11.572], [8.066, 5.465, 8.992], [5.093, 4.063, 11.083], [9.84, 2.642, 11.122], [8.619, 6.443, 6.439], [5.19, 9.317, 8.326], [2.451, 5.576, 8.749], [8.099, 9.102, 6.105], [5.709, 3.906, 22.707], [4.24, 7.407, 24.095], [2.944, 2.16, 24.47], [4.112, 3.113, 18.721], [5.386, 9.156, 24.52], [6.912, 5.739, 17.159], [8.163, 6.767, 15.121], [8.239, 3.908, 22.517], [1.766, 2.294, 20.76], [6.826, 5.656, 22.998], [1.575, 2.16, 22.995], [1.763, 0.684, 18.728], [9.682, 5.728, 20.702], [2.925, 0.683, 14.63], [1.576, 9.158, 22.992], [0.51, 5.691, 19.17], [0.137, 2.156, 24.521], [3.003, 0.537, 20.324], [7.134, 5.65, 20.798], [2.945, 9.161, 24.467], [2.943, 5.662, 24.469], [4.239, 0.406, 24.097], [8.386, 3.945, 20.373], [4.394, 2.109, 20.839], [3.251, 3.79, 20.495], [6.552, 8.781, 16.937], [9.7, 7.001, 18.373], [6.878, 3.852, 19.034], [6.078, 9.21, 18.843], [2.99, 7.408, 22.51], [9.24, 8.998, 16.332], [5.384, 5.656, 24.52], [9.613, 1.884, 19.947], [8.194, 5.659, 24.474], [9.766, 4.072, 18.757], [5.822, 1.985, 19.217], [0.459, 3.909, 22.708], [7.022, 9.169, 20.847], [0.46, 7.409, 22.707], [0.138, 9.158, 24.52], [9.49, 7.408, 24.1], [0.028, 2.15, 16.824], [4.741, 7.715, 19.207], [5.923, 5.784, 18.935], [4.279, 5.367, 17.539], [8.166, 7.449, 17.053], [4.238, 3.906, 24.098], [8.24, 0.408, 22.516], [9.62, 9.176, 20.287], [8.196, 2.16, 24.475], [8.241, 7.407, 22.516], [0.612, 2.329, 18.692], [1.832, 5.554, 20.843], [6.827, 2.158, 23.0], [2.397, 9.148, 20.782], [7.197, 2.154, 20.889], [4.632, 0.135, 19.148], [2.989, 0.408, 22.511], [5.711, 0.408, 22.708], [9.492, 0.407, 24.099], [0.461, 0.408, 22.704], [1.575, 5.66, 22.994], [3.12, 7.25, 20.305], [5.386, 2.157, 24.525], [6.827, 9.158, 22.997], [8.494, 0.302, 20.469], [5.713, 7.407, 22.707], [9.489, 3.907, 24.102], [8.195, 9.16, 24.473], [8.618, 7.462, 20.461], [2.987, 3.908, 22.513], [0.137, 5.658, 24.522], [1.938, 4.124, 18.465], [1.338, 3.103, 14.882], [1.266, 1.871, 12.837], [5.803, 7.83, 11.894], [6.006, 2.162, 17.213], [4.98, 1.604, 15.218], [2.324, 9.932, 12.984], [8.147, 2.983, 16.565], [2.298, 5.351, 15.078], [1.899, 7.124, 18.764], [8.462, 8.318, 11.999], [7.912, 9.725, 14.601], [7.276, 0.432, 18.88], [4.361, 5.454, 20.334], [8.833, 5.741, 12.865], [0.163, 6.733, 14.406], [1.131, 9.112, 17.135], [3.221, 3.114, 16.263], [5.172, 6.359, 15.219]]}, "structure_after_r2SCAN": {"cell_angstrom": [10.5, 10.5, 30.0], "elements": "O O O O O O O O O Si O O Si Si O Si Si Si O O O O O O O Si O O O O O Si O O O O O O O O O O Si Si Si O Si O O O Si O O O Si Si O O Si Si Si O Si O Si Si O O Si O Si Si O Hf O O O O O O O Hf Hf O O O Hf Hf O Hf O O O Hf Hf O Hf O O O Hf O O O O O O Hf O O O O Hf O O Hf O Hf Hf O O O O Hf O Hf O O O O O Hf O Hf Hf O Hf Hf O Hf O Hf O O O Pr O Pr O Pr Pr Pr O O O Pr O O O O Ba O Ba", "tags": "1001000100101011101011011101100011011110001100100000001011101111101100002221211212211121211222111111121212112122211111221221121112222212212221221111111111111111111", "positions_angstrom": [[4.313, 3.005, 8.897], [7.977, 2.748, 7.102], [0.426, 9.484, 7.685], [8.141, 1.332, 14.984], [2.584, 2.646, 5.975], [4.185, 0.449, 6.436], [9.515, 9.741, 5.498], [1.721, 5.621, 10.122], [2.039, 4.202, 8.001], [7.746, 1.691, 8.298], [-0.071, 9.72, 12.763], [6.371, 1.012, 7.841], [3.169, 1.898, 9.322], [0.568, 9.525, 6.058], [5.573, 3.524, 13.772], [5.079, 4.343, 9.498], [2.165, 6.616, 14.206], [9.56, 9.828, 8.472], [6.336, 9.7, 10.597], [1.297, 8.131, 5.561], [8.4, 6.217, 10.36], [4.035, 0.696, 9.975], [8.597, 4.931, 5.861], [8.459, 0.604, 11.781], [7.587, 2.192, 9.81], [9.644, 5.684, 14.33], [0.085, 3.268, 6.473], [2.647, 8.121, 14.566], [7.835, 7.002, 18.906], [8.351, 9.051, 7.717], [9.152, 0.88, 8.302], [5.559, 10.349, 7.094], [6.316, 5.783, 12.641], [0.209, 6.948, 11.5], [2.138, 6.81, 7.737], [2.07, 2.508, 10.366], [9.772, 9.488, 10.047], [7.515, 3.23, 12.098], [9.918, 4.262, 15.027], [9.245, 4.48, 8.445], [2.243, 1.184, 8.127], [7.773, 6.522, 7.812], [9.128, 6.748, 11.682], [1.377, 5.819, 11.641], [9.147, 3.828, 6.936], [1.614, 5.299, 5.678], [6.161, 4.173, 12.397], [8.038, 7.598, 5.475], [1.598, 0.23, 5.725], [6.657, 4.666, 9.072], [1.607, 3.85, 6.483], [4.051, 5.562, 8.995], [10.165, 6.702, 6.841], [6.602, 9.758, 5.954], [8.367, 2.17, 11.225], [1.216, 6.734, 6.402], [1.105, 4.29, 12.186], [6.342, 9.574, 13.992], [4.878, 9.775, 9.928], [2.69, 1.112, 6.558], [3.983, 3.573, 17.475], [2.516, 6.471, 12.576], [9.335, 9.727, 11.586], [3.967, 8.928, 11.052], [0.952, 2.762, 11.528], [8.066, 5.465, 8.992], [5.138, 4.061, 11.101], [9.919, 2.634, 11.012], [8.619, 6.443, 6.439], [5.19, 9.317, 8.326], [2.451, 5.576, 8.749], [8.099, 9.102, 6.105], [6.348, 3.431, 22.599], [4.879, 6.932, 23.987], [3.583, 1.685, 24.362], [4.593, 2.56, 18.584], [6.025, 8.681, 24.412], [7.548, 5.244, 17.066], [8.529, 6.637, 15.028], [8.878, 3.433, 22.409], [2.361, 1.829, 20.667], [7.465, 5.181, 22.89], [2.214, 1.684, 22.887], [2.325, 0.257, 18.588], [10.289, 5.276, 20.625], [3.336, 0.839, 14.25], [2.216, 8.683, 22.884], [1.078, 5.242, 19.078], [0.776, 1.681, 24.413], [3.57, 0.09, 20.195], [7.744, 5.165, 20.689], [3.584, 8.686, 24.359], [3.582, 5.188, 24.361], [4.878, -0.069, 23.989], [8.978, 3.457, 20.271], [5.001, 1.644, 20.713], [3.848, 3.309, 20.39], [7.057, 8.336, 16.901], [10.268, 6.564, 18.293], [7.473, 3.368, 18.914], [6.62, 8.752, 18.79], [3.629, 6.933, 22.402], [9.778, 8.724, 16.442], [6.023, 5.181, 24.412], [10.195, 1.41, 19.755], [8.833, 5.184, 24.366], [10.321, 3.638, 18.651], [6.383, 1.512, 19.004], [1.098, 3.434, 22.6], [7.632, 8.706, 20.752], [1.1, 6.934, 22.599], [0.777, 8.683, 24.412], [10.129, 6.933, 23.992], [0.63, 1.91, 16.638], [5.325, 7.225, 19.143], [6.533, 5.326, 18.862], [4.884, 4.894, 17.544], [8.696, 7.117, 16.97], [4.877, 3.431, 23.99], [8.879, -0.067, 22.408], [10.212, 8.735, 20.166], [8.835, 1.685, 24.367], [8.88, 6.932, 22.408], [1.19, 1.902, 18.505], [2.435, 5.077, 20.743], [7.466, 1.683, 22.892], [2.999, 8.683, 20.664], [7.81, 1.685, 20.778], [5.177, -0.339, 19.026], [3.628, -0.066, 22.403], [6.35, -0.067, 22.6], [10.131, -0.068, 23.991], [1.1, -0.067, 22.596], [2.214, 5.185, 22.886], [3.711, 6.763, 20.215], [6.025, 1.682, 24.417], [7.466, 8.683, 22.889], [9.07, -0.138, 20.342], [6.352, 6.932, 22.599], [10.128, 3.432, 23.994], [8.834, 8.686, 24.365], [9.232, 7.014, 20.342], [3.626, 3.433, 22.406], [0.776, 5.183, 24.414], [2.495, 3.695, 18.344], [1.884, 2.897, 14.752], [1.284, 1.772, 12.741], [5.928, 8.196, 12.233], [6.506, 1.747, 17.059], [5.603, 1.38, 14.872], [2.362, 9.967, 12.827], [8.682, 2.887, 16.556], [2.794, 5.352, 14.968], [2.496, 6.643, 18.677], [8.481, 8.272, 11.998], [8.578, 9.7, 14.681], [7.825, -0.041, 18.771], [4.976, 4.957, 20.254], [9.054, 5.612, 12.812], [0.525, 6.561, 14.323], [1.66, 8.624, 17.186], [3.805, 2.881, 16.067], [5.568, 5.786, 15.209]]}, "notes_on_the_results": {"known_limit": "Where our DFT code holds a lanthanide's 4f shell in the core, it uses pslibrary's PAW files with an added f projector. That projector was set by agreement with VASP, so a repeat in VASP isn't wholly independent. "}, "run_times": ["melt and quench of 2 cells with the learned potential PET-MAD, 64 runs (163 atoms): 4,009 to 5,451 s each on 4 vCPUs (AMD EPYC).", "r²SCAN relaxation in our DFT code, 128 runs (163 atoms): 138 to 1,197 s each on 16 vCPUs (AMD EPYC, Intel Xeon).", "HSE06 single point in our DFT code, 4 runs (163 atoms): 580 to 788 s each on 16 vCPUs (AMD EPYC)."]}